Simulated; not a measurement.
{"series": "One layer on α-In₂Se₃-type In₂S₃ (fourfold side down), antiparallel, on a common lattice", "what_changes": "the upper layer", "about": "These values are gathered from the members' own records, and the series may have further members that aren't given here. A pair of members is compared in the methods that have both. The methods disagree on it if two put it in opposite orders, each by more than any stated margin, and it's otherwise too close to tell if one is within that margin. Signs are counted likewise. A percentage is null where the mean size is within the margin. Agreement between methods doesn't show that they're right.", "quantities": [{"quantity": "the size of the change in the potential's step between the two hollow stackings, in mV"}, {"quantity": "the barrier to sliding out of the lower hollow, in meV per cell"}, {"quantity": "the binding energy, in meV/Å²"}, {"quantity": "the spacing in the lower hollow, in Å", "methods_and_checks": ["Plane-wave PAW DFT in VASP, for free-standing layers with static nuclei, each in its method's own structure. Any values in HSE06 or the RPA are instead single points on the r²SCAN+rVV10 structures. Each layer's type of structure is assumed, and it may never have been made in that form. r²SCAN+rVV10's steps are 10% off measured ones in bilayers and 20% in thicker stacks, for BN and dichalcogenides. It puts MoS₂'s above those of WS₂, MoSe₂ and WSe₂, where the one study of all four puts it lowest. Barriers, binding energies and gaps weren't checked against measurements, and the one wall's width that was is 51% too large. "], "members": [{"member": "α-In₂Se₃-type In₂S₃ (fourfold side down)", "note": "In r²SCAN+rVV10, rev-vdW-DF2, rev-vdW-DF2 with spin–orbit coupling, optB86b-vdW and LDA a gap is under 0.15 eV, or closed. So small a gap is rough, since the k-mesh and the smearing can move it by a few hundredths of an eV or more. Its own record lists a doubt.", "r²SCAN+rVV10": 3.008}, {"member": "α-In₂Se₃-type In₂S₃ (fourfold side up)", "note": "Its own record lists a doubt.", "r²SCAN+rVV10": 2.986}], "agreement": {"margin": 0.005, "all methods": {"on_each_member's_sign": {"agree": 2, "disagree": 0}, "on_each_pair's_order": {"agree": 1, "disagree": 0}}}}, {"quantity": "the gap in the hollow that is lower in r²SCAN+rVV10, in eV", "methods_and_checks": ["Plane-wave PAW DFT in VASP, for free-standing layers with static nuclei, each in its method's own structure. Any values in HSE06 or the RPA are instead single points on the r²SCAN+rVV10 structures. Each layer's type of structure is assumed, and it may never have been made in that form. r²SCAN+rVV10's steps are 10% off measured ones in bilayers and 20% in thicker stacks, for BN and dichalcogenides. It puts MoS₂'s above those of WS₂, MoSe₂ and WSe₂, where the one study of all four puts it lowest. Barriers, binding energies and gaps weren't checked against measurements, and the one wall's width that was is 51% too large. "], "members": [{"member": "α-In₂Se₃-type In₂S₃ (fourfold side down)", "note": "In r²SCAN+rVV10, rev-vdW-DF2, rev-vdW-DF2 with spin–orbit coupling, optB86b-vdW and LDA a gap is under 0.15 eV, or closed. So small a gap is rough, since the k-mesh and the smearing can move it by a few hundredths of an eV or more. Its own record lists a doubt.", "r²SCAN+rVV10": 0.031, "HSE06": 0.394}, {"member": "α-In₂Se₃-type In₂S₃ (fourfold side up)", "note": "Its own record lists a doubt.", "r²SCAN+rVV10": 1.441, "HSE06": 1.932}], "agreement": {"margin": 0.02, "all methods": {"on_each_member's_sign": {"agree": 2, "disagree": 0}, "on_each_pair's_order": {"agree": 1, "disagree": 0}}, "HSE06 against r²SCAN+rVV10": {"on_each_member's_sign": {"agree": 2, "disagree": 0}, "on_each_pair's_order": {"agree": 1, "disagree": 0}, "mean_difference": 0.427, "mean_absolute_difference_as_percent_of_the_mean_size": 58.0, "mean_absolute_difference_in_changes_between_members_as_percent_of_their_mean_size": 9.1}}}]}